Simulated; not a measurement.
{"series": "Films of Ta-terminated rock-salt TaN(111) between two crystals of Cu(111)", "what_changes": "the film's thickness", "about": "These values are gathered from the members' own records, and the series may have further members that aren't given here. A pair of members is compared in the methods that have both. The methods disagree on it if two put it in opposite orders, each by more than any stated margin, and it's otherwise too close to tell if one is within that margin. Signs are counted likewise. A percentage is null where the mean size is within the margin. Agreement between methods doesn't show that they're right.", "quantities": [{"quantity": "the specific resistance at 300 K, in fΩ m²", "methods_and_checks": ["Landauer transmission at zero bias between perfect leads, by plane-wave DFT, with every method on one structure. The value is 1/G − (1/G₁ + 1/G₂)/2, where G₁ and G₂ are the ballistic conductances of the two leads alone. This method missed its lab check. On sharp joins of 27 pairs of elemental metals, the main method differed from the resistances measured in cold, mostly sputtered multilayers by a factor of 1.8 on average, with 16 too high, and several off by over threefold. A magnet counted by a quarter of the sum of its two spins' resistances. Without the 4 pairs that mix most in those samples the mean factor was 1.6. Where two pairs' measurements differ by over 75%, it ordered them rightly 83% of the time. Through a layer of h-BN it was many orders of magnitude under the one measurement, whose transferred sheet may not have been in clean contact. We found no usable measurement for a conducting liner, a residue or a compound's join."], "members": [{"member": "3 atomic planes of Ta-terminated rock-salt TaN(111)", "note": "13:9:13 cells of Cu:TaN:Cu, with their closest rows of metal atoms 14° apart and strains of up to 1.5%. Other forms, in r²SCAN: 1.05 (0.02 J/m² higher). These values are for the TaN's ideal Ta face. The lowest form that we found with N moved out from beneath such a face (1 N at the lower face, where each plane has 9 sites) is 0.08 J/m² higher in r²SCAN (2% of that interface's work).", "r²SCAN": 0.995, "PBEsol": 1.0, "LAK": 0.983}, {"member": "7 atomic planes of Ta-terminated rock-salt TaN(111)", "note": "13:9:13 cells of Cu:TaN:Cu, with their closest rows of metal atoms 14° apart and strains of up to 1.5%. Other forms, in r²SCAN: 1.98 (0.00 J/m² higher). These values are for the TaN's ideal Ta face. The lowest form that we found with N moved out from beneath such a face (2 N at the lower face and 2 N at the upper face, where each plane has 9 sites) is 0.63 J/m² lower in r²SCAN (8% of the two interfaces' summed works). Its resistance in fΩ m² is 3.26 in r²SCAN, 3.02 in PBEsol and 3.39 in LAK. That form also has the other twin and another number of atoms at a conductor's face.", "r²SCAN": 2.15, "PBEsol": 2.08, "LAK": 2.22}, {"member": "11 atomic planes of Ta-terminated rock-salt TaN(111)", "note": "13:9:13 cells of Cu:TaN:Cu, with their closest rows of metal atoms 14° apart and strains of up to 1.5%. These values are for the TaN's ideal Ta face. The lowest form that we found with N moved out from beneath such a face (3 N at the lower face and 3 N at the upper face, where each plane has 9 sites) is 0.44 J/m² lower in r²SCAN (6% of the two interfaces' summed works). Single points by PBEsol put it 0.01 higher. Its resistance in fΩ m² is 3.6 in r²SCAN, 3.09 in PBEsol and 3.86 in LAK.", "r²SCAN": 3.07, "PBEsol": 2.88, "LAK": 3.14}, {"member": "15 atomic planes of Ta-terminated rock-salt TaN(111)", "note": "13:9:13 cells of Cu:TaN:Cu, with their closest rows of metal atoms 14° apart and strains of up to 1.5%. Other forms, in r²SCAN: 3.07 (0.00 J/m² higher). These values are for the TaN's ideal Ta face. The lowest form that we found with N moved out from beneath such a face (2 N at the lower face and 2 N at the upper face, where each plane has 9 sites) is 0.49 J/m² lower in r²SCAN (6% of the two interfaces' summed works). Its resistance in fΩ m² is 5.26 in r²SCAN, 4.79 in PBEsol and 5.41 in LAK. That form also has another number of atoms at a conductor's face.", "r²SCAN": 3.94, "PBEsol": 3.67, "LAK": 4.08}], "agreement": {"margin": 0.02, "all methods": {"on_each_member's_sign": {"agree": 4, "disagree": 0}, "on_each_pair's_order": {"agree": 6, "disagree": 0}}, "PBEsol against r²SCAN": {"on_each_member's_sign": {"agree": 4, "disagree": 0}, "on_each_pair's_order": {"agree": 6, "disagree": 0}, "mean_difference": -0.131, "mean_absolute_difference_as_percent_of_the_mean_size": 5.3, "mean_absolute_difference_in_changes_between_members_as_percent_of_their_mean_size": 9.7}, "LAK against r²SCAN": {"on_each_member's_sign": {"agree": 4, "disagree": 0}, "on_each_pair's_order": {"agree": 6, "disagree": 0}, "mean_difference": 0.067, "mean_absolute_difference_as_percent_of_the_mean_size": 2.9, "mean_absolute_difference_in_changes_between_members_as_percent_of_their_mean_size": 4.7}}}, {"quantity": "the work of adhesion (the least, where several interfaces were parted), in J/m²", "methods_and_checks": ["Plane-wave DFT, at 0 K, with the other methods as single points. Works of adhesion missed our lab check, on 12 similar pairs, nearly all with Cu. Clean cells at 0 K differed from the measurements, most of which were made hot, by 99% of their size on average (10 too high)."], "members": [{"member": "3 atomic planes of Ta-terminated rock-salt TaN(111)", "note": "13:9:13 cells of Cu:TaN:Cu, with their closest rows of metal atoms 14° apart and strains of up to 1.5%. These values are for the TaN's ideal Ta face. The lowest form that we found with N moved out from beneath such a face (1 N at the lower face, where each plane has 9 sites) is 0.08 J/m² higher in r²SCAN (2% of that interface's work).", "r²SCAN": 4.01, "PBEsol": 4.2, "RPBE": 3.21}, {"member": "7 atomic planes of Ta-terminated rock-salt TaN(111)", "note": "13:9:13 cells of Cu:TaN:Cu, with their closest rows of metal atoms 14° apart and strains of up to 1.5%. These values are for the TaN's ideal Ta face. The lowest form that we found with N moved out from beneath such a face (2 N at the lower face and 2 N at the upper face, where each plane has 9 sites) is 0.63 J/m² lower in r²SCAN (8% of the two interfaces' summed works). Parting that form where it has such N takes 3.08 and 3.06 J/m² in r²SCAN, counted to bare TaN that keeps the moved N, and not to the ideal bare face, which mostly lies higher. That form also has the other twin and another number of atoms at a conductor's face.", "r²SCAN": 4.02, "PBEsol": 4.27, "RPBE": 3.26}, {"member": "11 atomic planes of Ta-terminated rock-salt TaN(111)", "note": "13:9:13 cells of Cu:TaN:Cu, with their closest rows of metal atoms 14° apart and strains of up to 1.5%. These values are for the TaN's ideal Ta face. The lowest form that we found with N moved out from beneath such a face (3 N at the lower face and 3 N at the upper face, where each plane has 9 sites) is 0.44 J/m² lower in r²SCAN (6% of the two interfaces' summed works). Single points by PBEsol put it 0.01 higher. Parting that form where it has such N takes 2.41 J/m² in r²SCAN, counted to bare TaN that keeps the moved N, and not to the ideal bare face, which mostly lies higher.", "r²SCAN": 4.03, "PBEsol": 4.28, "RPBE": 3.31}, {"member": "15 atomic planes of Ta-terminated rock-salt TaN(111)", "note": "13:9:13 cells of Cu:TaN:Cu, with their closest rows of metal atoms 14° apart and strains of up to 1.5%. These values are for the TaN's ideal Ta face. The lowest form that we found with N moved out from beneath such a face (2 N at the lower face and 2 N at the upper face, where each plane has 9 sites) is 0.49 J/m² lower in r²SCAN (6% of the two interfaces' summed works). Parting that form where it has such N takes 2.99 and 3.05 J/m² in r²SCAN, counted to bare TaN that keeps the moved N, and not to the ideal bare face, which mostly lies higher. That form also has another number of atoms at a conductor's face.", "r²SCAN": 4.04, "PBEsol": 4.31, "RPBE": 3.33}], "agreement": {"margin": 0.05, "all methods": {"on_each_member's_sign": {"agree": 4, "disagree": 0}, "on_each_pair's_order": {"agree": 0, "disagree": 0, "too_close_to_tell": 6}}, "PBEsol against r²SCAN": {"on_each_member's_sign": {"agree": 4, "disagree": 0}, "on_each_pair's_order": {"agree": 0, "disagree": 0, "too_close_to_tell": 6}, "mean_difference": 0.24, "mean_absolute_difference_as_percent_of_the_mean_size": 6.0, "mean_absolute_difference_in_changes_between_members_as_percent_of_their_mean_size": null}, "RPBE against r²SCAN": {"on_each_member's_sign": {"agree": 4, "disagree": 0}, "on_each_pair's_order": {"agree": 0, "disagree": 0, "too_close_to_tell": 6}, "mean_difference": -0.747, "mean_absolute_difference_as_percent_of_the_mean_size": 18.6, "mean_absolute_difference_in_changes_between_members_as_percent_of_their_mean_size": null}}}]}